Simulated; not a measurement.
{"formula": "Rb3Mg2Br2Cl5", "space_group": "I4/mmm", "property": "spin–orbit splittings at the band edges", "method": {"name": "r²SCAN with spin–orbit coupling", "program": "dft", "known_error": "In our tests on 11 semiconductors with no atom heavier than tellurium, r²SCAN's split-off energies were typically 5% under the measured ones (in Carrier and Wei, arXiv:cond-mat/0403409), while its gaps are usually too narrow, and its spin splittings have had only one test against measurement (Sakano et al., arXiv:1205.3005)."}, "notes": ["The bands, and so the gap, were made self-consistent with spin–orbit coupling, with no atom moved.", "The crystal has an inversion, which with time reversal keeps every level twofold, so no band's spins are split.", "Coordinates of k are in the reciprocal axes of the conventional cell.", "The remaining notes are on the crystal's structure and ground state.", "The gap of a halide in r²SCAN+rVV10 is typically 25 to 35% too narrow, by our tests."], "values": {"r²SCAN_gap_without_the_coupling_eV": 5.22, "r²SCAN_gap_with_the_coupling_eV": 5.18, "valence_top_at": "zone-boundary point k = (0.5, 0.5, 0)", "conduction_bottom_at": "Γ", "valence_spin_splitting_meV": 0, "valence_spin_splitting_coefficient_α_eV_Å": 0, "conduction_spin_splitting_meV": 0, "conduction_spin_splitting_coefficient_α_eV_Å": 0}, "structure": {"cell": {"a": 4.983, "c": 26.717}, "sites": [["Rb", "2a", 0, 0, 0], ["Rb", "4e", 0, 0, 0.1789], ["Mg", "4e", 0, 0, 0.406], ["Br", "4e", 0, 0, 0.3065], ["Cl", "2b", 0, 0, 0.5], ["Cl", "8g", 0, 0.5, 0.0917]], "relaxed_in": "r²SCAN+rVV10", "starting_structure": "a calculated one from the Alexandria database"}, "ground_state": {"method": "r²SCAN+rVV10", "program": "dft", "energy_above_hull_meV_per_atom": 0, "magnetic_order": "none"}, "notes_on_the_results": {"notes": ["Without the coupling, the valence edge at the zone-boundary point k = (0.5, 0.5, 0) has three levels within 225 meV. With it, the second pair of levels there lies 128 meV lower than the first, and the third 260 meV lower. The closest fit to one threefold level has a split-off energy of 121 meV. That doesn't count as a value, since without the coupling another level lies only 63 meV beyond them, and may be among those pairs.", "Without the coupling, the conduction edge isn't a threefold level that lies clear of the other bands, so it gets no split-off energy."]}, "run_times": {"this_property": ["r²SCAN single point, 2 runs (12 atoms): 6 s (25 k-points) and 22 s (128 k-points) on 4 vCPUs (Intel Xeon).", "r²SCAN single point with band energies, 2 runs (12 atoms, 25 k-points): 8 s (bands at 7 k-points) and 18 s (bands at 31 k-points) on 4 vCPUs (Intel Xeon).", "r²SCAN+SOC single point with band energies (12 atoms, 25 k-points, with a search for the band edges over many further k-points): 10 s on 16 vCPUs (Intel Xeon).", "Together these used 6.3 vCPU-minutes."]}}